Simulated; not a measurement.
{"formula": "Ni5Ge", "space_group": "Cmmm", "property": "orbital make-up of the electronic states", "method": {"name": "r²SCAN, with Löwdin's projections of the states", "program": "our DFT code", "known_error": "In our tests on 61 crystals, our DFT code and VASP agreed within 0.05 eV on a centre and 1 point on a share nine times in ten, but another choice of orbitals often changes a share by 10 to 60% of itself, and typically moves a centre by 0.1 eV, or by 0.3 for an early metal's d and 0.7 for a metal's p."}, "notes": ["Our DFT code projects the states on free atoms' orbitals, made orthogonal by Löwdin's method, and our own script averages over energy, so counts and shares are approximate.", "A shell's centre is the mean energy of the middle 80% of its filled states, over all its element's atoms, and its marks are the means around their 10% and 90% points. Its count includes its share of the bonds, so a formally empty shell has one too.", "Energies are from the Fermi level, and states are counted down to −12 eV, or −17 for Ge 4s and Ge 4p. A shell may have gaps between its marks, so its centre is a mean and needn't be a level. Weight in a distant band can pull a mark far out, and the centre too.", "Densities of states are of both spins, and are converged to about 5%, except beside narrow peaks and in dips. Those at the Fermi level are averaged over about 0.1 eV, so beside a steep edge they take in its tail.", "The rest of the states lies in shells that aren't named, such as most elements' outer s, or in no orbital, as between the atoms. Most metals' empty p shells aren't projected on, so their neighbours' counts and shares take in part of that weight.", "The remaining notes are on the crystal's structure and ground state.", "r²SCAN can give a metal moments that are too large, or that the real one lacks, and can choose the wrong order."], "structure": {"cell": {"a": 3.554, "b": 10.431, "c": 3.522}, "sites": [["Ni", "2a", 0, 0, 0], ["Ni", "4i", 0, 0.3315, 0], ["Ni", "4j", 0, 0.1662, 0.5], ["Ge", "2c", 0.5, 0, 0.5]], "relaxed_in": "r²SCAN", "starting_structure": "a calculated one from the Alexandria database"}, "values": {"filled_shells": {"Ni 3d": {"electrons_per_atom": 8.8, "centre_eV": -2.18, "lower_mark_eV": -4.1, "upper_mark_eV": -0.7}, "Ge 4s": {"electrons_per_atom": 1.5, "centre_eV": -10.05, "lower_mark_eV": -11.9, "upper_mark_eV": -4.0}, "Ge 4p": {"electrons_per_atom": 3.1, "centre_eV": -5.06, "lower_mark_eV": -7.4, "upper_mark_eV": -2.1}}, "states_at_the_fermi_level_per_eV_per_atom": 0.83, "mean_states_per_eV_per_atom_in_ranges_from_the_fermi_level": {"−1.5 to 0 eV": 1.76, "−0.3 to 0 eV": 0.77, "0 to 0.3 eV": 0.93, "0 to 1.5 eV": 0.54}, "shares_at_the_fermi_level_percent": {"Ni 3d": 90, "Ge 4p": 4, "Ge 4s": 2, "the rest": 5}, "states_at_the_fermi_level_per_eV_per_atom_of_its_element": {"Ni 3d": 0.89, "Ge 4s": 0.076, "Ge 4p": 0.19}}, "ground_state": {"method": "r²SCAN", "program": "our DFT code", "energy_above_hull_meV_per_atom": 35, "magnetic_order": "ferromagnetic"}, "notes_on_the_results": {"notes": ["Within 1.5 eV of the Fermi level the density of states, per eV and atom and averaged over about 0.1 eV, is highest (2.70) at −1.05 eV. Within 1.5 eV of the Fermi level it is lowest (0.33) at the upper end of that range."]}, "run_times": {"this_property": ["Our DFT code, r²SCAN single point with density of states (6 atoms, 1,210 k-points, 7,600-point k-mesh for the density of states, spin-polarised): 61 s on 16 vCPUs (AMD EPYC)."]}}